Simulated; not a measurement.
{"material": "Hf(0001) on ZrO₂(210) (polar orthorhombic hafnia structure)", "family": "metal films on ceramics with which they would react", "design": {"metal": "Hf(0001)", "substrate": "o-ZrO2(210)"}, "interface": "Hf(0001) on ZrO₂(210) (polar orthorhombic hafnia structure)", "metal_structure": "hcp", "model": "A clean film on a clean face, at 0 K. It is strained to a common cell with at least six of its atoms to a layer, and never to a smaller one or a multiple of that, even where the two lattices match, so it usually meets the face at many different sites. The work of adhesion is the work to part them, or twice the metal's surface energy if that is less. The contact angle follows from it by the Young–Dupré equation.", "method": "r²SCAN+rVV10 with PAW at 450 eV, in the DFT code. The learned potential PET-MAD searched for the face's reconstruction and the film's placing, and DFT relaxed the lowest that it found, with the ceramic's lower half held and the film's outer layers rigid. There is no dipole correction. Each material's crystal and surface energy, and an insulator's band edges, were calculated once beforehand, and aren't among this design's timed runs.", "check_against_measurements": {"summary": "This method failed its check. On 45 pairs that would react, changes in the work of adhesion were 1.3 J/m² from those of liquid drops, mostly read at second hand, where 0.45 was allowed and predicting none gives 0.94. Under half of the large changes had the right sign. The drops' works were divided by 0.78, for temperature. A real drop lies on the products of its reaction, while this film lies on the unreacted crystal. The angle was not scored, and the height and any barrier are unchecked.", "properties": {}}, "known_limit": "The work to part is the strained film's, while the metal's surface energy is the unstrained one. The contact angle, the cap on the work of adhesion and any interface energy therefore mix the two, and may be biased where the strain changes the film's area by over 5%, as it does in this cell. The size of that bias wasn't calculated.", "work_of_adhesion_J_per_m2": 2.16, "work_to_part_J_per_m2": 2.16, "work_to_part_before_sides_relax_J_per_m2": 4.24, "work_to_part_by_PET_MAD_J_per_m2": 2.03, "contact_angle_degrees": 90, "metal_surface_energy_J_per_m2": 2.17, "ceramic_surface_energy_mean_of_both_faces_J_per_m2": 1.75, "first_layer_above_highest_ceramic_atom_angstrom": 0.82, "first_layer_to_nearest_ceramic_atom": {"Hf–O": {"least_angstrom": 2.04, "mean_angstrom": 2.24}, "Hf–Zr": {"least_angstrom": 2.83, "mean_angstrom": 3.12}}, "in_the_top_angstrom_of_a_cell_of_the_bare_face": "4 O and 2 Zr", "area_angstrom2": 116.1, "film_principal_strains": [0.0639, 0.0341], "angle_as_laid_between_film_shortest_in_plane_bond_and_face_shortest_repeat_degrees": 0.0, "k_mesh": [3, 2, 1], "electron_barrier_with_HSE06_edges_eV": 1.06, "ceramic_HSE06_gap_on_its_mesh_eV": 5.52, "barrier_range_over_the_middle_atoms_eV": 1.25, "barrier_definition": "The bulk's HSE06 conduction edge, lined up on the electrostatic potential at the slab's middle atoms, less the slab's r²SCAN+rVV10 Fermi level. The range is the span of those atoms' line-ups. That span is between single sites of a thin, relaxed slab, and isn't the mean's error. In 173 test designs the innermost atoms alone moved the mean by at most about 0.25 eV.", "bulk_HSE06_and_r2SCAN_edges_seconds_on_16_CPUs": 137, "crystals": ["ZrO₂ is indexed in Pca21, with a = 5.271 Å, b = 5.061 Å, c = 5.084 Å, as DFT relaxed it. It started from the Materials Project's entry mp-556605, which PET-MAD relaxed first."], "structure_relaxed_by_PET_MAD": {"cell_angstrom": [[0.0, 10.169, 0.0], [-11.413, 0.0, 0.0], [0.0, 0.0, 29.074]], "elements": ["O", "O", "Zr", "Zr", "Zr", "Zr", "O", "O", "O", "O", "O", "O", "O", "O", "O", "O", "O", "O", "Zr", "Zr", "Zr", "Zr", "O", "O", "O", "O", "Zr", "Zr", "Zr", "Zr", "O", "O", "O", "O", "O", "O", "O", "O", "O", "O", "O", "O", "Zr", "Zr", "Zr", "Zr", "O", "O", "O", "O", "Zr", "Zr", "Zr", "Zr", "O", "O", "O", "O", "O", "O", "O", "O", "O", "O", "O", "O", "Zr", "Zr", "Zr", "Zr", "O", "O", "O", "O", "Zr", "Zr", "Zr", "Zr", "O", "O", "O", "O", "O", "O", "O", "O", "O", "O", "O", "O", "Zr", "Zr", "Zr", "Zr", "O", "O", "Hf", "Hf", "Hf", "Hf", "Hf", "Hf", "Hf", "Hf", "Hf", "Hf", "Hf", "Hf", "Hf", "Hf", "Hf", "Hf", "Hf", "Hf", "Hf", "Hf", "Hf", "Hf", "Hf", "Hf", "Hf", "Hf", "Hf", "Hf", "Hf", "Hf", "Hf", "Hf", "Hf", "Hf", "Hf", "Hf", "Hf", "Hf", "Hf", "Hf", "Hf", "Hf", "Hf", "Hf", "Hf", "Hf", "Hf", "Hf"], "positions_angstrom": [[-1.14, 0.905, 5.537], [-1.14, 5.989, 5.537], [-11.19, 2.089, 6.309], [-11.19, 7.173, 6.309], [-5.427, 0.148, 6.143], [-5.427, 5.232, 6.143], [-6.975, 1.186, 5.5], [-6.975, 6.27, 5.5], [-3.834, 1.357, 6.306], [-3.834, 6.442, 6.306], [-3.708, 3.948, 6.546], [-3.708, 9.032, 6.546], [-9.582, 0.937, 6.485], [-9.582, 6.022, 6.485], [-9.53, 3.463, 6.622], [-9.53, 8.547, 6.622], [-6.193, 3.498, 6.89], [-6.193, 8.583, 6.89], [-7.883, 2.297, 6.917], [-7.883, 7.381, 6.917], [-2.206, 0.11, 7.046], [-2.206, 5.194, 7.046], [-0.918, 3.475, 7.254], [-0.918, 8.559, 7.254], [-5.745, 0.954, 7.963], [-5.745, 6.038, 7.963], [-4.341, 2.63, 7.973], [-4.341, 7.714, 7.973], [-9.827, 10.003, 8.22], [-9.827, 4.919, 8.22], [-0.275, 0.998, 8.043], [-0.275, 6.083, 8.043], [-8.247, 1.211, 8.626], [-8.247, 6.296, 8.626], [-8.144, 3.771, 8.846], [-8.144, 8.855, 8.846], [-2.832, 1.285, 8.72], [-2.832, 6.37, 8.72], [-2.765, 3.809, 9.026], [-2.765, 8.893, 9.026], [-10.61, 3.28, 9.332], [-10.61, 8.365, 9.332], [-1.084, 2.549, 9.271], [-1.084, 7.633, 9.271], [-6.64, 0.007, 9.559], [-6.64, 5.091, 9.559], [-5.507, 3.253, 9.575], [-5.507, 8.337, 9.575], [-10.099, 0.718, 10.291], [-10.059, 5.87, 10.432], [-8.9, 2.49, 10.337], [-8.888, 7.615, 10.328], [-2.993, 0.056, 10.567], [-3.01, 5.129, 10.576], [-4.888, 0.782, 10.576], [-4.932, 5.82, 10.628], [-1.309, 1.302, 10.962], [-1.328, 6.347, 10.875], [-1.297, 3.82, 11.187], [-1.228, 8.914, 11.148], [-7.391, 1.196, 11.085], [-7.406, 6.287, 11.203], [-7.294, 3.721, 11.345], [-7.285, 8.845, 11.256], [-3.768, 3.452, 11.932], [-3.799, 8.593, 11.79], [-5.661, 2.457, 11.627], [-5.648, 7.582, 11.595], [-11.102, 0.028, 11.905], [-11.183, 5.065, 11.891], [-9.936, 3.391, 11.871], [-9.726, 8.538, 12.027], [-3.109, 0.869, 12.646], [-3.086, 5.963, 12.593], [-1.935, 2.555, 12.759], [-1.925, 7.679, 12.704], [-7.636, 10.042, 12.937], [-7.494, 4.986, 13.038], [-9.38, 0.921, 12.899], [-9.456, 5.486, 13.465], [-5.963, 1.014, 13.154], [-5.818, 6.188, 13.398], [-5.947, 3.557, 13.571], [-6.036, 8.636, 13.417], [-0.411, 1.246, 13.502], [-0.427, 6.423, 13.338], [-0.451, 3.779, 13.71], [-0.379, 8.932, 13.686], [-8.316, 3.267, 14.716], [-7.826, 10.254, 15.163], [-10.139, 2.625, 13.79], [-10.117, 7.507, 13.79], [-4.407, 9.854, 13.62], [-4.285, 4.775, 13.685], [-2.784, 3.335, 14.746], [-3.05, 8.35, 14.262], [-14.73, 8.682, 16.23], [-17.493, 10.218, 16.334], [-8.939, 8.582, 16.159], [-11.72, 10.175, 15.414], [-14.845, 11.89, 16.14], [-17.788, 13.725, 15.788], [-8.924, 11.81, 16.215], [-12.233, 13.824, 15.855], [-15.04, 15.174, 16.44], [-17.59, 6.649, 15.555], [-9.017, 15.423, 15.843], [-11.804, 6.75, 16.329], [-12.729, 8.627, 18.473], [-15.601, 10.258, 18.681], [-18.512, 8.454, 18.541], [-9.974, 10.197, 18.523], [-12.76, 11.909, 18.342], [-15.78, 13.445, 18.58], [-18.568, 12.009, 18.526], [-10.06, 13.732, 18.423], [-12.878, 15.265, 18.545], [-15.75, 6.967, 18.563], [-18.459, 15.345, 18.374], [-9.9, 6.815, 18.595], [-14.768, 8.541, 21.061], [-17.622, 10.236, 21.061], [-9.062, 8.541, 21.061], [-11.915, 10.236, 21.061], [-14.768, 11.93, 21.061], [-17.622, 13.625, 21.061], [-9.062, 11.93, 21.061], [-11.915, 13.625, 21.061], [-14.768, 15.32, 21.061], [-17.622, 6.846, 21.061], [-9.062, 15.32, 21.061], [-11.915, 6.846, 21.061], [-12.866, 8.541, 23.574], [-15.72, 10.236, 23.574], [-18.573, 8.541, 23.574], [-10.013, 10.236, 23.574], [-12.866, 11.931, 23.574], [-15.72, 13.625, 23.574], [-18.573, 11.931, 23.574], [-10.013, 13.625, 23.574], [-12.866, 15.32, 23.574], [-15.72, 6.846, 23.574], [-18.573, 15.32, 23.574], [-10.013, 6.846, 23.574]]}, "structure_relaxed_by_DFT": {"cell_angstrom": [[0.0, 10.169, 0.0], [-11.413, 0.0, 0.0], [0.0, 0.0, 29.074]], "elements": ["O", "O", "Zr", "Zr", "Zr", "Zr", "O", "O", "O", "O", "O", "O", "O", "O", "O", "O", "O", "O", "Zr", "Zr", "Zr", "Zr", "O", "O", "O", "O", "Zr", "Zr", "Zr", "Zr", "O", "O", "O", "O", "O", "O", "O", "O", "O", "O", "O", "O", "Zr", "Zr", "Zr", "Zr", "O", "O", "O", "O", "Zr", "Zr", "Zr", "Zr", "O", "O", "O", "O", "O", "O", "O", "O", "O", "O", "O", "O", "Zr", "Zr", "Zr", "Zr", "O", "O", "O", "O", "Zr", "Zr", "Zr", "Zr", "O", "O", "O", "O", "O", "O", "O", "O", "O", "O", "O", "O", "Zr", "Zr", "Zr", "Zr", "O", "O", "Hf", "Hf", "Hf", "Hf", "Hf", "Hf", "Hf", "Hf", "Hf", "Hf", "Hf", "Hf", "Hf", "Hf", "Hf", "Hf", "Hf", "Hf", "Hf", "Hf", "Hf", "Hf", "Hf", "Hf", "Hf", "Hf", "Hf", "Hf", "Hf", "Hf", "Hf", "Hf", "Hf", "Hf", "Hf", "Hf", "Hf", "Hf", "Hf", "Hf", "Hf", "Hf", "Hf", "Hf", "Hf", "Hf", "Hf", "Hf"], "positions_angstrom": [[-1.14, 0.905, 5.537], [-1.14, 5.989, 5.537], [-11.19, 2.089, 6.309], [-11.19, 7.173, 6.309], [-5.427, 0.148, 6.143], [-5.427, 5.232, 6.143], [-6.975, 1.186, 5.5], [-6.975, 6.27, 5.5], [-3.834, 1.357, 6.306], [-3.834, 6.442, 6.306], [-3.708, 3.948, 6.546], [-3.708, 9.032, 6.546], [-9.582, 0.937, 6.485], [-9.582, 6.022, 6.485], [-9.53, 3.463, 6.622], [-9.53, 8.547, 6.622], [-6.193, 3.498, 6.89], [-6.193, 8.583, 6.89], [-7.883, 2.297, 6.917], [-7.883, 7.381, 6.917], [-2.206, 0.11, 7.046], [-2.206, 5.194, 7.046], [-0.918, 3.475, 7.254], [-0.918, 8.559, 7.254], [-5.745, 0.954, 7.963], [-5.745, 6.038, 7.963], [-4.341, 2.63, 7.973], [-4.341, 7.714, 7.973], [-9.827, 10.003, 8.22], [-9.827, 4.919, 8.22], [-0.275, 0.998, 8.043], [-0.275, 6.083, 8.043], [-8.247, 1.211, 8.626], [-8.247, 6.296, 8.626], [-8.144, 3.771, 8.846], [-8.144, 8.855, 8.846], [-2.832, 1.285, 8.72], [-2.832, 6.37, 8.72], [-2.765, 3.809, 9.026], [-2.765, 8.893, 9.026], [-10.61, 3.28, 9.332], [-10.61, 8.365, 9.332], [-1.084, 2.549, 9.271], [-1.084, 7.633, 9.271], [-6.64, 0.007, 9.559], [-6.64, 5.091, 9.559], [-5.507, 3.253, 9.575], [-5.507, 8.337, 9.575], [-10.13, 0.723, 10.205], [-10.105, 5.931, 10.437], [-8.905, 2.467, 10.384], [-8.884, 7.619, 10.347], [-2.998, 0.074, 10.583], [-3.002, 5.126, 10.603], [-4.878, 0.787, 10.532], [-4.939, 5.826, 10.586], [-1.302, 1.309, 10.921], [-1.336, 6.369, 10.885], [-1.274, 3.845, 11.237], [-1.235, 8.922, 11.125], [-7.335, 1.272, 10.946], [-7.439, 6.294, 11.155], [-7.235, 3.744, 11.315], [-7.227, 8.866, 11.304], [-3.769, 3.463, 11.921], [-3.839, 8.639, 11.789], [-5.69, 2.408, 11.658], [-5.629, 7.579, 11.613], [-11.129, 0.052, 11.869], [-11.227, 5.15, 11.974], [-9.756, 3.63, 11.9], [-9.66, 8.62, 12.048], [-3.126, 0.885, 12.583], [-3.19, 6.068, 12.516], [-2.005, 2.552, 12.876], [-1.999, 7.749, 12.731], [-7.841, 9.882, 13.084], [-7.637, 4.955, 12.966], [-9.305, 1.09, 12.606], [-9.505, 5.629, 13.503], [-6.065, 0.938, 13.096], [-5.908, 6.142, 13.256], [-6.01, 3.557, 13.574], [-6.018, 8.525, 13.565], [-0.342, 1.305, 13.411], [-0.536, 6.474, 13.46], [-0.386, 3.831, 13.719], [-0.427, 9.02, 13.619], [-8.35, 3.401, 14.663], [-7.804, 10.458, 15.126], [-10.12, 2.622, 13.699], [-10.183, 7.626, 13.824], [-4.471, 9.95, 13.661], [-4.337, 4.793, 13.584], [-2.822, 3.591, 14.676], [-3.038, 8.455, 14.283], [-14.799, 8.918, 16.24], [-17.492, 10.487, 16.329], [-8.916, 8.824, 16.058], [-11.693, 10.19, 15.431], [-14.85, 12.085, 16.092], [-17.787, 13.788, 15.729], [-8.983, 11.981, 16.165], [-12.238, 13.929, 15.82], [-14.975, 15.355, 16.288], [-17.635, 7.095, 15.216], [-9.009, 15.428, 15.804], [-12.073, 6.795, 16.164], [-12.714, 8.788, 18.338], [-15.621, 10.476, 18.595], [-18.516, 8.57, 18.378], [-10.01, 10.343, 18.419], [-12.732, 11.974, 18.238], [-15.825, 13.653, 18.439], [-18.63, 12.218, 18.448], [-10.14, 13.889, 18.32], [-12.96, 15.373, 18.463], [-15.814, 7.057, 18.436], [-18.498, 15.517, 18.282], [-9.996, 6.95, 18.369], [-14.831, 8.691, 20.88], [-17.684, 10.386, 20.88], [-9.125, 8.691, 20.88], [-11.978, 10.386, 20.88], [-14.831, 12.08, 20.88], [-17.684, 13.775, 20.88], [-9.125, 12.08, 20.88], [-11.978, 13.775, 20.88], [-14.831, 15.47, 20.88], [-17.684, 6.996, 20.88], [-9.125, 15.47, 20.88], [-11.978, 6.996, 20.88], [-12.929, 8.691, 23.394], [-15.782, 10.386, 23.394], [-18.636, 8.691, 23.394], [-10.076, 10.386, 23.394], [-12.929, 12.08, 23.394], [-15.782, 13.775, 23.394], [-18.636, 12.08, 23.394], [-10.076, 13.775, 23.394], [-12.929, 15.47, 23.394], [-15.782, 6.996, 23.394], [-18.636, 15.47, 23.394], [-10.076, 6.996, 23.394]]}, "notes_on_the_results": {"warnings": ["The ceramic's highest atom, from which the height is taken, is one O that stands 0.73 Å higher than the top of the bare face. It needn't have risen alone.", "By PET-MAD's energies of known phases, these two would react, by 0.08 eV an atom. This is their contact before any new phase has grown."]}, "run_times": ["search of a film's placings with PET-MAD (144 atoms): 252 s on 16 vCPUs (AMD EPYC).", "r²SCAN+rVV10 relaxation of a slab, 6 runs (48 to 144 atoms): 44 to 1,362 s each on 16 vCPUs (AMD EPYC, Intel Xeon).", "r²SCAN+rVV10 levels of a slab (144 atoms): 174 s on 16 vCPUs (Intel Xeon)."]}